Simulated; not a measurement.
{"formula": "SrCl2F2", "space_group": "C2/m", "property": "relaxed structure and formation energy", "method": {"name": "r²SCAN", "program": "dft", "known_error": "On oxides and halides in our tests, it missed measured formation enthalpies by 0.07 eV per atom and volumes by 1% on average. Its competing phases and elements may have used any of our builds. Put on one zero, their energies agreed within 0.13 meV per atom in nine of ten, but about one magnetic run in fifty ended in another state."}, "notes": ["A learned potential took the relaxation's first steps, and DFT finished it. No distortion of lower symmetry was looked for, except any that an order of spins or orbitals brings, so the crystal may be unstable against one.", "The hull is built from a list of measured and predicted phases of these elements, in the same method. Most of those were relaxed by a learned potential and then loosely by DFT, which in a few left the potential's cell as it was.", "The formation energy is relative to fcc Sr (ferromagnetic in r²SCAN, unlike the real metal; the moments lower that metal by about 8 meV per Sr atom), Cl₂ molecules and F₂ molecules.", "Our list of phases has no other structure of this formula, so none was compared.", "The gap of a halide in r²SCAN is typically 25 to 35% too narrow, by our tests."], "structure": {"cell": {"a": 6.932, "b": 3.979, "c": 8.14, "beta": 99.75}, "sites": [["Sr", "2a", 0, 0, 0], ["Cl", "4i", 0.0942, 0, 0.6095], ["F", "4i", 0.3132, 0, 0.8948]], "relaxed_in": "r²SCAN", "before_relaxation": {"source": "a calculated one from the Alexandria database", "space_group": "C2/m", "cell": {"a": 7.013, "b": 4.02, "c": 8.394, "beta": 101.01}, "sites": [["Sr", "2a", 0, 0, 0], ["Cl", "4i", 0.0932, 0, 0.6082], ["F", "4i", 0.31, 0, 0.8954]]}}, "values": {"formation_energy_eV_per_atom": -2.488, "energy_above_hull_meV_per_atom": 100, "cohesive_energy_eV_per_atom": 3.72, "band_gap_eV": 3.25, "gap_is_direct": false, "least_direct_gap_eV": 3.31, "density_g_per_cm3": 2.95, "volume_Å3_per_atom": 22.13, "magnetic_order": "none", "dimensions_of_bonding": 3, "is_polar": false, "nearest_neighbours_Å": {"Cl–Cl": 2.02, "Sr–F": 2.45}, "neighbours": {"Sr": "6 F (4 at 2.45 and 2 at 2.47 Å) and 2 Cl at 3.35 Å", "Cl": "1 Cl at 2.02 Å and 1 Sr at 3.35 Å", "F": "3 Sr (2 at 2.45 and 1 at 2.47 Å)"}, "shortest_distances_of_other_pairs_Å": {"Sr–Sr": 3.98}, "lowest_mixture_of_other_formulas": [{"formula": "SrF2", "space_group": "Fm-3m", "share_of_atoms": 0.6, "formation_energy_eV_per_atom": -4.24, "structure_is_from": "the Materials Project"}, {"formula": "Cl2", "space_group": "Cmce", "share_of_atoms": 0.4, "formation_energy_eV_per_atom": -0.108, "structure_is_from": "the Materials Project"}], "energy_above_that_mixture_meV_per_atom": 100}, "notes_on_the_results": {"notes": ["Through its 2 Cl and 6 F, Sr shares edges with 6 Sr.", "No moments survive from a start with parallel spins.", "The band gap is indirect, from the zone-boundary point k = (1, 0, 0) to the zone-boundary point k = (0, 0, 0.5). The least direct gap lies at the zone-boundary point k = (0, 0, 0.5). Here k is in the reciprocal axes of the conventional cell."]}, "run_times": {"relaxation_and_ground_state": ["The learned potential PET-MAD, first guess at the structure, which DFT may not use (5 atoms): 21 s on 4 vCPUs (Intel Xeon).", "r²SCAN single point, 2 runs (5 atoms): 14 s (100 k-points, spin-polarised) and 14 s (384 k-points) on 4 vCPUs (Intel Xeon).", "r²SCAN relaxation (5 atoms, 100 k-points, 6 steps): 14 s on 4 vCPUs (Intel Xeon).", "r²SCAN single point with band energies, 3 runs (5 atoms, 100 k-points): from 11 s (bands at 59 k-points) to 20 s (bands at 169 k-points) on 4 vCPUs (Intel Xeon), summing to 42 s.", "Together these used 7.0 vCPU-minutes."]}}